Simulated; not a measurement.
{"formula": "CeZnTl", "space_group": "P6_3/mmc", "property": "relaxed structure and formation energy", "method": {"name": "r²SCAN", "program": "our DFT code", "known_error": "On alloys and other crystals with few anions or none in our tests, it missed measured formation enthalpies by 0.05 eV per atom and volumes by 1.5% on average."}, "notes": ["A learned potential took the relaxation's first steps, and DFT finished it. No distortion of lower symmetry was looked for, except any that an order of spins or orbitals brings, so the crystal may be unstable against one.", "The values with spin–orbit coupling rest on a further run, with no atom moved and the spins started along c. All the others leave it out. In our tests on six compounds, our DFT code and VASP differed by 0.01 eV per atom on average in the coupling's effect on the formation energy.", "The hull is built from a list of measured and predicted phases of these elements, in the same method. Most of those were relaxed by a learned potential and then loosely by DFT, which in a few left the potential's cell as it was.", "Without spin–orbit coupling, which lowers free atoms of Tl, Pb, Bi and Po, the cohesive energy is too high.", "The states at the Fermi level are averaged over about 0.1 eV.", "The formation energy is relative to fcc Ce, hcp Zn and hcp Tl.", "A real form can lie above another if it is made at high pressure or temperature. DFT can also misrank two forms, as r²SCAN puts rutile above anatase, and hcp Co above bcc.", "r²SCAN leaves the 4f electron of trivalent Ce at the Fermi level, which can make an insulator a metal. A partly filled 4f shell has several states in r²SCAN, and a calculation can end in one that is up to 0.1 eV per atom above the lowest.", "r²SCAN can give a metal moments that are too large, or that the real one lacks, and can choose the wrong order.", "The moment on Ce is the spin alone, without the orbital moment, which opposes the spin and is usually larger."], "caution": "Some of these results are doubtful; see the notes after them.", "structure": {"cell": {"a": 4.762, "c": 7.686}, "sites": [["Ce", "2a", 0, 0, 0], ["Zn", "2c", "1/3", "2/3", 0.25], ["Tl", "2d", "1/3", "2/3", 0.75]], "relaxed_in": "r²SCAN", "before_relaxation": {"source": "a calculated one from the Materials Project", "space_group": "P6_3/mmc", "cell": {"a": 4.829, "c": 7.468}, "sites": [["Ce", "2a", 0, 0, 0], ["Zn", "2c", "1/3", "2/3", 0.25], ["Tl", "2d", "1/3", "2/3", 0.75]]}}, "values": {"formation_energy_eV_per_atom": -0.39, "energy_above_hull_meV_per_atom": 40, "cohesive_energy_eV_per_atom": 2.9, "band_gap_eV": 0.0, "states_at_fermi_level_per_eV_per_atom": 0.34, "unenhanced_sommerfeld_coefficient_mJ_per_K2_per_mol_of_atoms": 0.81, "density_g_per_cm3": 9.02, "volume_Å3_per_atom": 25.16, "magnetic_order": "antiferromagnetic", "kind_of_order_is_decided_in_this_method": false, "net_moment_μB_per_formula_unit": 0.0, "formation_energy_with_spin_orbit_eV_per_atom": -0.426, "band_gap_with_spin_orbit_eV": 0.0, "states_at_fermi_level_with_spin_orbit_per_eV_per_atom": 0.35, "dimensions_of_bonding": 3, "is_polar": false, "nearest_neighbours_Å": {"Zn–Tl": 2.75, "Ce–Zn": 3.35}, "neighbours": {"Ce": "6 Zn at 3.35 Å, 6 Tl at 3.35 Å and 2 Ce at 3.84 Å", "Zn": "3 Tl at 2.75 Å and 6 Ce at 3.35 Å", "Tl": "3 Zn at 2.75 Å and 6 Ce at 3.35 Å"}, "lowest_mixture_of_other_formulas": [{"formula": "Ce3Tl5", "space_group": "Cmcm", "share_of_atoms": 0.533, "formation_energy_eV_per_atom": -0.445, "structure_is_by_analogy": true}, {"formula": "CeZn2", "space_group": "Imma", "share_of_atoms": 0.3, "formation_energy_eV_per_atom": -0.351, "structure_is_from": "the Materials Project"}, {"formula": "CeZn4", "space_group": "Cmcm", "share_of_atoms": 0.167, "formation_energy_eV_per_atom": -0.331, "structure_is_by_analogy": true}], "energy_above_that_mixture_meV_per_atom": 8}, "notes_on_the_results": {"notes": ["The crystal lies 40 meV per atom above another structure of this formula, one from OQMD in space group P6_3mc. That structure has a formation energy of −0.429 eV per atom and 25.3 Å³ per atom, and is listed with 6 atoms in its primitive cell. On its own mesh of k-points, that structure's gap is zero in r²SCAN.", "The relaxed crystal is itself among the listed phases, one from the Materials Project, and the Materials Project or the COD lists a sample in its space group.", "The magnetic order is undecided, since the lowest states are too close to rank with confidence."]}, "run_times": {"relaxation_and_ground_state": ["Our DFT code, r²SCAN single point, 9 runs: from 13 s (6 atoms, 320 k-points, light settings) to 3.9 min (6 atoms, 847 k-points, spin-polarised) on 4 vCPUs (AMD EPYC), summing to 14 min.", "Our DFT code, r²SCAN single point, 4 runs (12 atoms, spin-polarised): from 49 s (160 k-points, light settings) to 2.3 min (378 k-points) on 16 vCPUs (AMD EPYC), summing to 5.7 min.", "Our DFT code, r²SCAN relaxation, 4 runs (6 atoms, spin-polarised): from 37 s (320 k-points, 4 steps) to 76 s (756 k-points, 5 steps) on 16 vCPUs (AMD EPYC), summing to 4.0 min.", "Our DFT code, r²SCAN single point with band energies (12 atoms, 378 k-points, bands at 160 k-points, spin-polarised): 1.7 min on 16 vCPUs (AMD EPYC).", "Our DFT code, r²SCAN single point with density of states (12 atoms, 72 k-points, 576-point k-mesh for the density of states, spin-polarised): 46 s on 16 vCPUs (AMD EPYC).", "Our DFT code, r²SCAN+SOC single point with density of states (12 atoms, 72 k-points, 576-point k-mesh for the density of states): 10 min on 16 vCPUs (AMD EPYC).", "Together these used 6.8 vCPU-hours."]}}